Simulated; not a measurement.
{"formula": "V4C2SbAs", "space_group": "P-6m2", "property": "Mössbauer parameters", "of": {"nucleus": "121Sb"}, "method": {"name": "r²SCAN", "program": "dft", "known_error": "In our tests its isomer shifts missed 16 measured ones by 0.5 mm/s on average, and its quadrupole couplings missed 83 measured ones of various elements, three of them Sb's, by 10% in the median."}, "notes": ["The parameters are for atoms at rest. Velocities are for the γ ray of 37.13 keV. The coupling is eQVzz, for the ground level's tabulated quadrupole moment Q of −543 mb (Stone, IAEA, INDC(NDS)-0833, 2021).", "The hyperfine field rests on the calculated magnetic order, leaves out its orbital and dipolar parts, and isn't given as a value. At Sb in Pd₂MnSb it was 15% too large (Phys. Rev. C 13, OSTI 7362589).", "The isomer shift is against InSb, from the density at the nucleus by a straight line that is fitted to the measured shifts of 16 sites. In our tests that line put InSb itself at +0.47 mm/s, and not at zero. How well it ranks similar crystals hasn't been tested.", "Spin–orbit coupling is left out, which can move the gradients at and beside Sb. In our tests it moved some heavy elements' by next to nothing, and Bi's in Bi₂Se₃ by over half.", "The gradients are those of the magnetic state, whose order, uneven filling of the orbitals or slight distortion can give a site a gradient or an asymmetry that the structure's symmetry forbids.", "The remaining notes are on the crystal's structure and ground state.", "r²SCAN can give a metal moments that are too large, or that the real one lacks, and can choose the wrong order."], "caution": "The crystal's structure or ground state is in some doubt; see the notes after the results.", "values": {"sites": {"Sb": {"isomer_shift_mm_per_s": -0.13, "quadrupole_coupling_mm_per_s": 11.24, "Vzz_1e21_V_per_m2": -25.6, "asymmetry": 0, "Vzz_axis": "along c", "contact_hyperfine_field_T": null}}}, "structure": {"cell": {"a": 3.132, "c": 11.938}, "sites": [["V", "2g", 0, 0, 0.3525], ["V", "2h", "1/3", "2/3", 0.183], ["C", "2i", "2/3", "1/3", 0.2642], ["Sb", "1a", 0, 0, 0], ["As", "1d", "1/3", "2/3", 0.5]], "relaxed_in": "r²SCAN", "starting_structure": "a calculated one from the Open Quantum Materials Database"}, "ground_state": {"method": "r²SCAN", "program": "dft", "energy_above_hull_meV_per_atom": 84, "magnetic_order": "antiferromagnetic", "kind_of_order_is_decided_in_this_method": false}, "notes_on_the_results": {"notes": ["At Sb the calculation gives a contact hyperfine field of size 14.0 T.", "By Löwdin's projections, Sb's valence shell holds 1.64 s and 3.51 p electrons, of which the p orbital along the axis of Vzz holds 1.36 electrons, and the two across it 1.07 each on average. These counts move charge from anions to cations, so they compare only between sites with like neighbours, and to about 0.03 electron. In our tests such counts followed large changes of a gradient, but not always those of about 10%. In a few test crystals an s electron was worth about −19 mm/s of shift, and a p electron +1.", "The remaining notes are on the crystal's structure and ground state.", "The magnetic order is undecided, since the lowest states are too close to rank with confidence."]}, "run_times": {"this_property": ["r²SCAN single point with electric field gradients, 2 runs (16 atoms, spin-polarised): 36 s (768 k-points) and 57 s (1,200 k-points) on 16 vCPUs (AMD EPYC).", "r²SCAN single point (16 atoms, 768 k-points, spin-polarised): 42 s on 16 vCPUs (AMD EPYC).", "Together these used 36 vCPU-minutes."]}}